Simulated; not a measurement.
{"formula": "TaV3Ga2C2", "space_group": "P3m1", "property": "optical response and colour of a metal", "method": {"name": "r²SCAN", "program": "dft", "known_error": "In our tests on 21 metals, its reflectance near 633 nm missed the measured one by 4 percentage points in the median, but by 19 to 28 in copper, TiN and AuAl₂, and in an earlier test by 38 in VN."}, "notes": ["The spectrum is that of independent particles, without local fields or spin–orbit coupling. The free electrons' damping isn't calculated, but taken as 0.1 eV. The transitions between bands are smeared by 0.1 eV, and their lifetimes, which would smooth peaks and dips, are left out.", "A reflectance is a flat surface's at normal incidence, and the colour is that of its mirror reflection in daylight. They and ε are means over polarisations. The film is free-standing and has that mean ε, and the sunlight is AM1.5G. The sphere is far smaller than the wavelength, and a value for a range is a mean over photon energy.", "These are the figures of the magnetic order that is given, and can change much with that order. The plasma energy and colour can be far off if the moments are false.", "The lowest plasmon is taken as the first energy at which ε₁ rises through zero with an ε₂ under 2, or under 5 if that zero is sharp. The strongest peak of energy loss can lie far higher. Over 8 eV ε₁ often grazes zero, so the plasmon can be many eV wide, and another zero could have counted. Its energy hasn't been tested against measurement."], "caution": "The crystal's structure or ground state is in some doubt; see the notes after the results.", "structure": {"cell": {"a": 2.979, "c": 12.955}, "sites": [["Ta", "1a", 0, 0, 0], ["V", "1a", 0, 0, 0.3316], ["V", "1b", "1/3", "2/3", 0.4969], ["V", "1b", "1/3", "2/3", 0.8177], ["Ga", "1a", 0, 0, 0.6572], ["Ga", "1b", "1/3", "2/3", 0.1724], ["C", "1c", "2/3", "1/3", 0.4143], ["C", "1c", "2/3", "1/3", 0.8985]], "relaxed_in": "r²SCAN", "starting_structure": "a calculated one, made by putting other elements into a structure from the Materials Project or the Crystallography Open Database and relaxing it with the learned potential PET-OMat"}, "values": {"unscreened_plasma_energy_of_free_electrons_eV": 3.86, "least_unscreened_plasma_energy_over_polarisations_eV": 2.45, "polarisation_of_plasmon_and_onset": "across c", "lowest_plasmon_eV": 20.54, "interband_onset_eV": null, "reflectance_percent": {"450 nm": 51, "550 nm": 48, "633 nm": 49, "650 nm": 49}, "permittivity_at_633_nm": {"ε1": 7.1, "ε2": 19}, "interband_ε2": {"0.5 eV": 32, "0.75 eV": 30, "1 eV": 32, "1.25 eV": 21, "1.5 eV": 18, "2 eV": 19, "3 eV": 18, "5 eV": 14}, "colour_CIELAB": {"L*": 75, "a*": -1, "b*": -2, "C*": 2}, "sunlight_absorbed_by_an_opaque_piece_percent": 47, "daylight_through_a_10_nm_film_percent": 22, "width_of_hyperbolic_range_eV": 0.0, "absorption_of_a_small_sphere_in_water_um2_per_um3": {"400 to 700 nm": 11, "700 to 1350 nm": 5.5}, "mean_interband_ε2_from_800_to_2500_nm": 26}, "ground_state": {"method": "r²SCAN", "program": "dft", "energy_above_hull_meV_per_atom": 19, "magnetic_order": "ferromagnetic", "kind_of_order_is_decided_in_this_method": false}, "notes_on_the_results": {"notes": ["The free electrons' plasma energy is 3.86 eV (4.4 across c and 2.4 along c). The plasmon is given for light polarised across c, where the crystal conducts best. That polarisation's ε₁ first rises through zero at 1.34 eV, but with an ε₂ of 20 that is too damped to count as a plasmon. The lowest zero that is sharp, or has little loss, is the plasmon at 20.54 eV.", "Up to 8 eV, the mean ε₂ of the transitions between bands has a local peak of 17 at 5.4 eV. For light polarised across c, the ε₂ of the transitions between bands is already over 1 at 0.3 eV, the lowest energy that is looked at, so no onset is given. A clear window, in which it stays under 1 just above the plasmon, is looked for only where the plasmon lies under 5 eV.", "At 633 nm, depending on the polarisation, it reflects 47% across c and 53% along c, a contrast of 5 points by the unrounded values.", "The absorption of a small sphere of it in water has no strong, clear peak between 0.5 and 5 eV, but rises to 32 μm² per μm³ by 5 eV. The sphere's plasmon needs ε₁ near −3.5 and a small ε₂.", "From 0.54 eV to 1.34 eV, ε₁ is negative for one polarisation and positive for another, and that is the widest of several such stretches. But to count as hyperbolic it has to be larger in size than ε₂ in both, and no such range is 0.05 eV wide. Within that stretch it comes nearest at 0.66 eV, where ε is −15 + 39i across c and 11 + 27i along c.", "The remaining notes are on the crystal's structure and ground state.", "The magnetic order is undecided, since the lowest states are too close to rank with confidence. DFT often gives a metal weak moments that the real one lacks, so this one's may not be real."]}, "run_times": {"this_property": ["r²SCAN single point with independent-particle optics (8 atoms, 1,156 k-points, 98 bands, k·p interpolation between the k-points, spin-polarised): 54 s on 16 vCPUs (AMD EPYC)."]}}